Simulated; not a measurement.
{"property": "energy of a planar fault", "host": "BN", "host_structure": "wurtzite", "fault": "inclusion of four cubically stacked layers on (0 0 0 1)", "series": ["The inclusion of four cubically stacked layers on (0 0 0 1) in wurtzite crystals", "Planar faults in wurtzite BN"], "definition": "The energy is the excess over the perfect crystal, for each unit of the fault's area. The energy is the whole inclusion's, with both its faces. A negative energy means that the faulted crystal lies below the perfect one.", "method": "r²SCAN, with plane waves and PAW, in a periodic cell of 52 atoms with no vacuum, and one fault in its 55 Å. The stacking defines the structure, so none was searched for. The atoms and the cell relaxed along the normal, keeping the threefold symmetry. The plane waves faded out smoothly about a cutoff of 510 eV, with Gaussian smearing of 0.01 eV, and energies are taken to zero width. It was relaxed on 11×11×1 (generalised) k-points, and its energy is on 18×18×1. The DFT code's search for lower electronic states ran on each final structure, and included magnetic ones. HSE06, PBEsol and LDA repeated it as single points on r²SCAN's structures, at 480, 480 and 480 eV. The structures were scaled by 0.999 for PBEsol and 0.992 for LDA, which brings the pure host to that functional's own volume. HSE06 took the coarser mesh, and its energies add r²SCAN's change from that to the finer one. TASK gave band edges alone. There is no spin–orbit coupling, and no vibration or temperature. Neighbours are listed out to 1.90 Å, or to 1.22 times the nearest one's distance if that is more.", "known_errors": "Against measured intrinsic, I2 and single Shockley faults in 20 semiconductors, the median error was 10% (6 mJ/m²) in r²SCAN, 11% in HSE06, 18% in PBEsol and 29% in LDA. r²SCAN missed by a factor of 1.7 to 4.6 in ZnO, where it was low, and in GaN, InN, BeO, ZnS and ZnSe, where it was high. Other stackings' energies weren't checked. Cells half as long again moved 14 faults' energies by 1.2 mJ/m² (0.5%) on average, and at most by 9 (2.5%).", "fault_energy_mJ_per_m2": {"r2SCAN": -453, "HSE06": -455, "PBEsol": -402, "LDA": -432}, "agreement": "The methods agree on the sign. They span 53, or 12% of their mean size.", "band_edges": {"about": "These are one-electron levels of the repeated cell, with no exciton. Each shift is from the perfect crystal's edge, aligned by the atoms' potentials midway between faults, and a narrowing over the gap means that the bands overlap. r²SCAN looked for the edges at the crystal's valleys and along lines of the plane's zone, and the other functionals took its best k-points, which are in the cell's first two reciprocal vectors. A share is a level's within 8 Å of a fault's middle, where 27% of the atoms lie. A level that the fault binds weakly or repels depends on the faults' spacing, and on the field that their steps of potential leave between them. A shift away from the gap comes from the repetition, and a lone fault has none. Against 12 measured falls of an exciton's energy at stacking faults, HSE06's narrowing had a median error of 23% (0.03 eV). It was within 15% for six of seven faults in 4H-SiC and 78% too large for the (4,1) fault, and 31 to 52% too small in GaN, ZnO and GaAs. Other boundaries' levels weren't checked. Cells half as long again moved five narrowings by 0.02 eV (14%) on average, and more than doubled 3C-SiC's, which is polar.", "HSE06": {"perfect_gap_eV": 6.521, "narrowing_eV": 0.415, "last_filled_level": {"shift_eV": 0.014, "share_near_a_fault": 0.12, "k_in_the_plane": [0.0, 0.0]}, "first_empty_level": {"shift_eV": -0.401, "share_near_a_fault": 0.99, "k_in_the_plane": [0.5, 0.0]}}, "r2SCAN": {"perfect_gap_eV": 5.735, "narrowing_eV": 0.429, "last_filled_level": {"shift_eV": 0.013, "share_near_a_fault": 0.12, "k_in_the_plane": [0.0, 0.0]}, "first_empty_level": {"shift_eV": -0.416, "share_near_a_fault": 0.99, "k_in_the_plane": [0.5, 0.0]}}, "TASK": {"perfect_gap_eV": 6.301, "narrowing_eV": 0.538, "last_filled_level": {"shift_eV": 0.024, "share_near_a_fault": 0.14, "k_in_the_plane": [0.0, 0.0]}, "first_empty_level": {"shift_eV": -0.514, "share_near_a_fault": 0.99, "k_in_the_plane": [0.5, 0.0]}}, "agreement_on_the_narrowing": "The methods agree on the sign. They span 0.123, or 27% of their mean size."}, "rise_in_an_electron's_potential_energy_across_the_fault_towards_the_cation_face_eV": {"r2SCAN": -0.169, "HSE06": -0.175, "PBEsol": -0.172, "LDA": -0.158}, "at_the_fault_r2SCAN": {"energy_for_each_cell_of_the_plane_meV": -158.5, "area_of_that_cell_ang2": 5.6, "on_the_coarser_mesh_mJ_per_m2": -453, "expansion_along_the_normal_ang": -0.077, "before_relaxing_mJ_per_m2": -420, "layers_by_cubic_or_hexagonal_stacking": "hhhhhhhhhhhcccchhhhhhhhhhh", "nearest_inequivalent_atoms": [{"element": "N", "height_ang": -4.43, "stacking": "hexagonal", "neighbours_ang": "3 B at 1.559, 1 B at 1.576", "bader_charge_e": -2.26}, {"element": "B", "height_ang": -3.91, "stacking": "cubic", "neighbours_ang": "3 N at 1.559, 1 N at 1.564", "bader_charge_e": 2.27}, {"element": "N", "height_ang": -2.35, "stacking": "cubic", "neighbours_ang": "3 B at 1.558, 1 B at 1.564", "bader_charge_e": -2.27}, {"element": "B", "height_ang": -1.83, "stacking": "cubic", "neighbours_ang": "3 N at 1.558, 1 N at 1.565", "bader_charge_e": 2.26}, {"element": "N", "height_ang": -0.26, "stacking": "cubic", "neighbours_ang": "3 B at 1.558, 1 B at 1.565", "bader_charge_e": -2.27}, {"element": "B", "height_ang": 0.26, "stacking": "cubic", "neighbours_ang": "3 N at 1.558, 1 N at 1.565", "bader_charge_e": 2.27}, {"element": "N", "height_ang": 1.82, "stacking": "cubic", "neighbours_ang": "3 B at 1.558, 1 B at 1.565", "bader_charge_e": -2.27}, {"element": "B", "height_ang": 2.34, "stacking": "cubic", "neighbours_ang": "3 N at 1.558, 1 N at 1.565", "bader_charge_e": 2.27}, {"element": "N", "height_ang": 3.91, "stacking": "cubic", "neighbours_ang": "3 B at 1.560, 1 B at 1.565", "bader_charge_e": -2.27}, {"element": "B", "height_ang": 4.43, "stacking": "hexagonal", "neighbours_ang": "3 N at 1.560, 1 N at 1.577", "bader_charge_e": 2.26}]}, "perfect_crystal_r2SCAN": {"space_group": "P6_3mc (186)", "unstrained_cell_to_which_the_indices_refer": {"a_ang": 2.544, "b_ang": 2.544, "c_ang": 4.208, "alpha": 90.0, "beta": 90.0, "gamma": 120.0}, "bulk_modulus_at_fixed_shape_and_sites_GPa": 391, "unstrained_gap_eV": 5.74, "atoms": [{"element": "N", "neighbours_ang": "3 B at 1.561, 1 B at 1.576", "bader_charge_e": -2.26}, {"element": "B", "neighbours_ang": "3 N at 1.561, 1 N at 1.576", "bader_charge_e": 2.26}]}, "structure_r2SCAN": {"space_group": "R3m (160)", "cell_ang": [[2.544, 0.0, 0.0], [1.272, 2.203, 0.0], [-1.272, 0.734, 54.625]], "atoms_ang": ["B 0.000 0.000 0.039", "N 1.272 2.203 1.615", "B 1.272 0.734 2.142", "N 1.272 0.734 3.718", "B 1.272 2.203 4.246", "N 1.272 2.203 5.822", "B 1.272 0.734 6.350", "N 1.272 0.734 7.926", "B 1.272 2.203 8.454", "N 1.272 2.203 10.030", "B 1.272 0.734 10.558", "N 1.272 0.734 12.134", "B 1.272 2.203 12.661", "N 1.272 2.203 14.237", "B 1.272 0.734 14.765", "N 1.272 0.734 16.341", "B 1.272 2.203 16.869", "N 1.272 2.203 18.445", "B 1.272 0.734 18.973", "N 1.272 0.734 20.549", "B 1.272 2.203 21.077", "N 1.272 2.203 22.653", "B 1.272 0.734 23.176", "N 1.272 0.734 24.740", "B 2.544 1.469 25.261", "N 2.544 1.469 26.826", "B 1.272 2.203 27.346", "N 1.272 2.203 28.911", "B 1.272 0.734 29.431", "N 1.272 0.734 30.996", "B 0.000 1.469 31.521", "N 0.000 1.469 33.098", "B 1.272 0.734 33.626", "N 1.272 0.734 35.202", "B 0.000 1.469 35.730", "N 0.000 1.469 37.306", "B 1.272 0.734 37.833", "N 1.272 0.734 39.409", "B 0.000 1.469 39.937", "N 0.000 1.469 41.513", "B 1.272 0.734 42.041", "N 1.272 0.734 43.617", "B 0.000 1.469 44.145", "N 0.000 1.469 45.721", "B 1.272 0.734 46.249", "N 1.272 0.734 47.825", "B 0.000 1.469 48.352", "N 0.000 1.469 49.928", "B 1.272 0.734 50.456", "N 1.272 0.734 52.032", "B 0.000 1.469 52.560", "N 0.000 1.469 54.136"]}, "run_times": ["r²SCAN relaxation of the perfect crystal, in the DFT code (4 atoms): 9 s on 8 vCPUs (AMD EPYC).", "r²SCAN relaxation of a fault, with single points of it and of the perfect crystal, in the DFT code (52 atoms): 739 s on 16 vCPUs (Intel Xeon).", "HSE06 single points on r²SCAN's structures, in the DFT code (52 atoms): 712 s on 16 vCPUs (AMD EPYC).", "PBEsol search for the perfect crystal's volume, in the DFT code (4 atoms): 8 s on 8 vCPUs (Intel Xeon).", "PBEsol single points on r²SCAN's structures, in the DFT code (52 atoms): 103 s on 16 vCPUs (AMD EPYC).", "LDA search for the perfect crystal's volume, in the DFT code (4 atoms): 10 s on 8 vCPUs (Intel Xeon).", "LDA single points on r²SCAN's structures, in the DFT code (52 atoms): 206 s on 16 vCPUs (Intel Xeon).", "TASK single points on r²SCAN's structures, in the DFT code (52 atoms): 211 s on 16 vCPUs (Intel Xeon)."]}